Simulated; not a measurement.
{"formula": "BaO", "space_group": "Fm-3m", "property": "the band gap in LAK, TASK, mTASK or HLE17, semilocal stand-ins for a hybrid", "method": {"name": "a meta-GGA made for gaps, starting from the crystal as relaxed in r²SCAN", "program": "VASP 6.6.1", "settings": {"functional": "LAK"}, "run_in": "LAK", "in_general": "Each meta-GGA is self-consistent on the ground state's structure and magnetic order, without spin–orbit coupling. In our tests against measured gaps, mean errors for s–p semiconductors and wide-gap insulators were: TASK +0.1 and −0.5 eV, mTASK +0.4 and +0.5, LAK −0.2 and −2.4, HLE17 −0.3 and −1.7, and r²SCAN −0.6 and −2.5. All were low for oxides with empty d shells, and TASK averaged −0.7 in oxides and fluorides. VASP gives the levels, and our own scripts find the band edges. Any check in GPAW calls Libxc through a wrapper of our own for LAK and HLE17, and makes some of its PAW files afresh."}, "values": {"band_gap_in_LAK_in_eV": 2.43, "excess_of_the_least_direct_gap_over_the_band_gap_in_LAK_in_eV": 0}, "structure": {"cell": {"a": 5.544}, "sites": [["Ba", "4a", 0, 0, 0], ["O", "4b", 0.5, 0.5, 0.5]], "relaxed_in": "r²SCAN", "starting_structure": "a measured one from the Crystallography Open Database"}, "notes_on_the_results": {"notes": ["Band gap in LAK, by VASP, on the structure that r²SCAN gave: 2.43 eV, direct, at X.", "Band gap in r²SCAN itself, by our DFT code in the ground state: 2.38 eV, direct, at X."]}, "run_times": {"this_calculation": ["VASP, LAK ground state and band-edge search (2 atoms, 6×6×6 k-mesh): 33 s on 16 vCPUs (AMD EPYC)."]}}